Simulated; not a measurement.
{"formula": "SrAu2Sn2", "space_group": "P4/nmm", "property": "Raman spectrum", "method": {"name": "harmonic modes at Γ, from force constants by perturbation theory in r²SCAN", "program": "The DFT code, with our own scripts for the modes and their symmetries", "known_error": "In our tests on 8 metals, half of 23 measured Raman lines were met within 2.1%, but three were 13 to 15% off; none of those crystals had an imaginary mode at Γ."}, "notes": ["The lines' areas aren't calculated.", "A negative frequency is an imaginary one.", "The k-points can move a metal's low modes far: in our tests a denser mesh raised one by half in one metal, and made a large imaginary one real in another.", "The values leave out spin–orbit coupling."], "caution": "Some of these results are doubtful; see the notes after them.", "values": {"lines_allowed_by_symmetry": 10, "strongest_line_cm-1": null, "strongest_line_percent_of_area": null, "strongest_line_efficiency_1e-9_per_cm_per_sr": null, "total_efficiency_1e-9_per_cm_per_sr": null, "lines": [{"frequency_cm-1": -21, "symmetry": "Eg", "kinetic_energy_and_motion": "Au 63%, Sn 33%"}, {"frequency_cm-1": 28, "symmetry": "Eg", "kinetic_energy_and_motion": "Au 84%, Sn 16%"}, {"frequency_cm-1": 60, "symmetry": "B1g", "kinetic_energy_and_motion": "Au 99%"}, {"frequency_cm-1": 82, "symmetry": "Eg", "kinetic_energy_and_motion": "Sr 90%"}, {"frequency_cm-1": 82, "symmetry": "A1g", "kinetic_energy_and_motion": "Au 80%, Sn 19%"}, {"frequency_cm-1": 88, "symmetry": "A1g", "kinetic_energy_and_motion": "Sr 99%"}, {"frequency_cm-1": 90, "symmetry": "B1g", "kinetic_energy_and_motion": "Sn 99%"}, {"frequency_cm-1": 142, "symmetry": "Eg", "kinetic_energy_and_motion": "Sn 80%, Au 20%"}, {"frequency_cm-1": 151, "symmetry": "Eg", "kinetic_energy_and_motion": "Sn 68%, Au 25%"}, {"frequency_cm-1": 167, "symmetry": "A1g", "kinetic_energy_and_motion": "Sn 81%, Au 19%"}], "optical_modes_by_where_symmetry_allows_them": {"Raman": "3A1g + 2B1g + 5Eg", "infrared": "4A2u + 4Eu"}}, "structure": {"origin_choice": 2, "cell": {"a": 4.723, "c": 11.295}, "sites": [["Sr", "2c", 0.25, 0.25, 0.2379], ["Au", "2a", 0.75, 0.25, 0], ["Au", "2c", 0.25, 0.25, 0.6355], ["Sn", "2b", 0.75, 0.25, 0.5], ["Sn", "2c", 0.25, 0.25, 0.8729]], "relaxed_in": "r²SCAN", "starting_structure": "a calculated one from the Materials Project"}, "ground_state": {"method": "r²SCAN", "program": "dft", "energy_above_hull_meV_per_atom": 0, "magnetic_order": "none"}, "notes_on_the_results": {"notes": ["In r²SCAN the crystal has no gap, so any laser would be in resonance.", "An imaginary frequency means that in r²SCAN the crystal would distort along that vibration. Moving the atoms along the vibration at 21i cm⁻¹ would lower the space group to C2/m or P2_1/m, or further, depending on how its components are combined.", "Its harmonic spectrum, by frozen waves, has a mode of 23i cm⁻¹ at Z, so the crystal may distort at 0 K, and all of this is for the undistorted structure."]}, "run_times": {"this_property": ["r²SCAN DFPT Γ-point phonons with their ground state (10 atoms, 384 k-points): 7.5 min on 16 vCPUs (AMD EPYC)."]}}